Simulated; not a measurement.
{"formula": "Sc6Cu2In", "space_group": "Immm", "property": "orbital make-up of the electronic states", "method": {"name": "r²SCAN, with Löwdin's projections of the states", "program": "our DFT code", "known_error": "In our tests on 61 crystals, our DFT code and VASP agreed within 0.05 eV on a centre and 1 point on a share nine times in ten, but another choice of orbitals often changes a share by 10 to 60% of itself, and typically moves a centre by 0.1 eV, or by 0.3 for an early metal's d and 0.7 for a metal's p."}, "notes": ["Our DFT code projects the states on free atoms' orbitals, made orthogonal by Löwdin's method, and our own script averages over energy, so counts and shares are approximate.", "A shell's centre is the mean energy of the middle 80% of its filled states, over all its element's atoms, and its marks are the means around their 10% and 90% points. Its count includes its share of the bonds, so a formally empty shell has one too.", "Energies are from the Fermi level, and states are counted down to −12 eV, or −17 for Sc 3d, In 5s and In 5p. A shell may have gaps between its marks, so its centre is a mean and needn't be a level. Weight in a distant band can pull a mark far out, and the centre too.", "Densities of states are of both spins, and are converged to about 5%, except beside narrow peaks and in dips. Those at the Fermi level are averaged over about 0.1 eV, so beside a steep edge they take in its tail.", "The rest of the states lies in shells that aren't named, such as most elements' outer s, or in no orbital, as between the atoms. Most metals' empty p shells aren't projected on, so their neighbours' counts and shares take in part of that weight.", "The d shell of Sc is wide enough to take in part of the neighbours' states, so its weight in the filled states and at the Fermi level can be too high.", "These states are calculated without spin–orbit coupling, which would split In 5p."], "caution": "The crystal's structure or ground state is in some doubt; see the notes after the results.", "values": {"filled_shells": {"Sc 3d": {"electrons_per_atom": 1.8, "centre_eV": -1.27, "lower_mark_eV": -3.8, "upper_mark_eV": -0.2}, "Cu 3d": {"electrons_per_atom": 9.6, "centre_eV": -3.66, "lower_mark_eV": -4.1, "upper_mark_eV": -3.1}, "In 5s": {"electrons_per_atom": 1.3, "centre_eV": -5.98, "lower_mark_eV": -7.0, "upper_mark_eV": -3.1}, "In 5p": {"electrons_per_atom": 3.0, "centre_eV": -2.04, "lower_mark_eV": -3.9, "upper_mark_eV": -0.7}}, "states_at_the_fermi_level_per_eV_per_atom": 0.65, "mean_states_per_eV_per_atom_in_ranges_from_the_fermi_level": {"−1.5 to 0 eV": 0.84, "−0.3 to 0 eV": 0.89, "0 to 0.3 eV": 0.86, "0 to 1.5 eV": 1.28}, "shares_at_the_fermi_level_percent": {"Sc 3d": 75, "In 5p": 5, "Cu 3d": 3, "the rest": 16}, "states_at_the_fermi_level_per_eV_per_atom_of_its_element": {"Sc 3d": 0.73, "Cu 3d": 0.1, "In 5s": 0.02, "In 5p": 0.28}}, "structure": {"cell": {"a": 8.988, "b": 8.943, "c": 9.497}, "sites": [["Sc", "8l", 0, 0.2068, 0.1812], ["Sc", "8m", 0.2889, 0, 0.2345], ["Sc", "8n", 0.3122, 0.2883, 0], ["Cu", "4e", 0.1395, 0, 0], ["Cu", "4i", 0, 0, 0.3736], ["In", "2b", 0, 0.5, 0.5], ["In", "2d", 0.5, 0, 0.5]], "relaxed_in": "r²SCAN", "starting_structure": "a calculated one from the Alexandria database"}, "ground_state": {"method": "r²SCAN", "program": "our DFT code", "energy_above_hull_meV_per_atom": 33, "magnetic_order": "ferromagnetic", "kind_of_order_is_decided_in_this_method": false}, "notes_on_the_results": {"notes": ["Within 1.5 eV of the Fermi level the density of states, per eV and atom and averaged over about 0.1 eV, is highest (1.72) at +0.70 eV. Within 1.5 eV of the Fermi level it is lowest (0.40) at the lower end of that range.", "The remaining notes are on the crystal's structure and ground state.", "The magnetic order is undecided, since the lowest states are too close to rank with confidence. DFT often gives a metal weak moments that the real one lacks, so this one's may not be real."]}, "run_times": {"this_property": ["Our DFT code, r²SCAN single point with density of states (18 atoms, 6×6×6 k-mesh, 11×11×11 k-mesh for the density of states, spin-polarised): 1.8 min on 16 vCPUs (AMD EPYC)."]}}